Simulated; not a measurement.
{"formula": "MnPd4Pt2", "space_group": "P1", "property": "orbital make-up of the electronic states", "method": {"name": "r²SCAN, with Löwdin's projections of the states", "program": "our DFT code", "known_error": "In our tests on 61 crystals, our DFT code and VASP agreed within 0.05 eV on a centre and 1 point on a share nine times in ten, but another choice of orbitals often changes a share by 10 to 60% of itself, and typically moves a centre by 0.1 eV, or by 0.3 for an early metal's d and 0.7 for a metal's p."}, "notes": ["Our DFT code projects the states on free atoms' orbitals, made orthogonal by Löwdin's method, and our own script averages over energy, so counts and shares are approximate.", "A shell's centre is the mean energy of the middle 80% of its filled states, over all its element's atoms, and its marks are the means around their 10% and 90% points. Its count includes its share of the bonds, so a formally empty shell has one too.", "Energies are from the Fermi level, and states are counted down to −12 eV. A shell may have gaps between its marks, so its centre is a mean and needn't be a level. Weight in a distant band can pull a mark far out, and the centre too.", "Densities of states are of both spins, and are converged to about 5%, except beside narrow peaks and in dips. Those at the Fermi level are averaged over about 0.1 eV, so beside a steep edge they take in its tail.", "The rest of the states lies in shells that aren't named, such as most elements' outer s, or in no orbital, as between the atoms. Most metals' empty p shells aren't projected on, so their neighbours' counts and shares take in part of that weight.", "These states are calculated without spin–orbit coupling, which would split Pt 5d.", "The remaining notes are on the crystal's structure and ground state.", "r²SCAN can give a metal moments that are too large, or that the real one lacks, and can choose the wrong order."], "values": {"filled_shells": {"Mn 3d": {"electrons_per_atom": 5.4, "centre_eV": -2.86, "lower_mark_eV": -4.7, "upper_mark_eV": -1.0}, "Pd 4d": {"electrons_per_atom": 9.3, "centre_eV": -2.62, "lower_mark_eV": -4.8, "upper_mark_eV": -0.5}, "Pt 5d": {"electrons_per_atom": 9.0, "centre_eV": -3.09, "lower_mark_eV": -5.4, "upper_mark_eV": -0.5}}, "states_at_the_fermi_level_per_eV_per_atom": 1.27, "mean_states_per_eV_per_atom_in_ranges_from_the_fermi_level": {"−1.5 to 0 eV": 1.53, "−0.3 to 0 eV": 1.56, "0 to 0.3 eV": 0.8, "0 to 1.5 eV": 0.42}, "shares_at_the_fermi_level_percent": {"Pd 4d": 56, "Pt 5d": 35, "Mn 3d": 2, "the rest": 7}, "states_at_the_fermi_level_per_eV_per_atom_of_its_element": {"Mn 3d": 0.21, "Pd 4d": 1.25, "Pt 5d": 1.53}}, "structure": {"cell": {"a": 5.324, "b": 6.594, "c": 7.192, "alpha": 63.71, "beta": 69.78, "gamma": 74.31}, "sites": [["Mn", "1a", 0, 0, 0], ["Mn", "1a", 0.3846, 0.5288, 0.5972], ["Pd", "1a", 0.1487, 0.5743, 0.2875], ["Pd", "1a", 0.2406, 0.9544, 0.3078], ["Pd", "1a", 0.2936, 0.1395, 0.5748], ["Pd", "1a", 0.5165, 0.099, 0.8842], ["Pd", "1a", 0.717, 0.8617, 0.4228], ["Pd", "1a", 0.8087, 0.2422, 0.4557], ["Pd", "1a", 0.8705, 0.4276, 0.7097], ["Pd", "1a", 0.9525, 0.8166, 0.7353], ["Pt", "1a", 0.094, 0.3881, 0.022], ["Pt", "1a", 0.4277, 0.7136, 0.8606], ["Pt", "1a", 0.5803, 0.2888, 0.1356], ["Pt", "1a", 0.6694, 0.6651, 0.1731]], "relaxed_in": "r²SCAN", "starting_structure": "a calculated one from the Alexandria database"}, "ground_state": {"method": "r²SCAN", "program": "our DFT code", "energy_above_hull_meV_per_atom": 54, "magnetic_order": "antiferromagnetic"}, "notes_on_the_results": {"notes": ["Within 1.5 eV of the Fermi level the density of states, per eV and atom and averaged over about 0.1 eV, is highest (1.83) at −0.35 eV. Within 1.5 eV of the Fermi level it is lowest (0.28) at +0.75 eV."]}, "run_times": {"this_property": ["Our DFT code, r²SCAN single point with density of states (28 atoms, 126 k-points, 780-point k-mesh for the density of states, spin-polarised): 24 min on 16 vCPUs (Intel Xeon)."]}}